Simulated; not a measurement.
{"formula": "BaTeF6", "space_group": "Fdd2", "property": "Seebeck coefficient against doping and temperature", "of": {"carriers": "holes"}, "method": {"name": "Boltzmann equation at a constant relaxation time, on r²SCAN's bands with spin–orbit coupling", "program": "The DFT code and BoltzTraP2 26.3.1", "known_error": "In our only tests with gaps over 1 eV in r²SCAN, on three oxides and TiCoSb, whose gaps reach 2.2 eV, it fell short of all 14 measured coefficients, typically by a third."}, "notes": ["BoltzTraP2 interpolated the bands from 33 k-points that symmetry leaves distinct, and misses further points near the edges by about 3 meV.", "Each mass is that of one parabolic band with as many holes and the same conductivity or Seebeck coefficient.", "The values without an axis are for grains of all orientations side by side.", "While one sign of carrier conducts, the coefficient depends on how the relaxation time changes with energy, and not on its length. The second set of values has scattering in proportion to the density of states, which in doped crystals missed measurements by more, nearly always falling short, and sometimes had the wrong sign.", "Doping only moves the Fermi level in the static crystal's bands, which is crude at 10²¹ per cm³. Phonon drag and polarons are left out, and whether the crystal can be so doped or so heated isn't calculated.", "The remaining notes are on the crystal's structure and ground state.", "The gap of a halide in r²SCAN is typically 25 to 35% too narrow, by our tests.", "With spin–orbit coupling a gap in r²SCAN is usually too narrow, so it needn't be nearer the real one than the gap without."], "caution": "Some of these results are doubtful; see the notes after them.", "structure": {"cell": {"a": 15.105, "b": 15.254, "c": 8.956}, "sites": [["Ba", "16b", 0.0766, 0.116, 0], ["Te", "16b", 0.1061, 0.1433, 0.5613], ["F", "16b", 0.0053, 0.1584, 0.7067], ["F", "16b", 0.0186, 0.3932, 0.7512], ["F", "16b", 0.0848, 0.2657, 0.4949], ["F", "16b", 0.0831, 0.4482, 0.4594], ["F", "16b", 0.0901, 0.4572, 0.9697], ["F", "16b", 0.1096, 0.2992, 0.9553]], "relaxed_in": "r²SCAN", "starting_structure": "a measured one from the Crystallography Open Database"}, "values": {"net_doping_per_cm3": [1e+18, 1e+19, 1e+20, 1e+21], "seebeck_coefficient_microvolt_per_K": {"300 K": [768, 570, 371, 171], "600 K": [815, 617, 418, 218], "900 K": [846, 648, 449, 250]}, "seebeck_coefficient_with_scattering_by_density_of_states_microvolt_per_K": {"300 K": [730, 532, 335, 147], "600 K": [800, 602, 404, 206], "900 K": [839, 640, 442, 244]}, "seebeck_coefficient_by_axis_microvolt_per_K": {"a": {"300 K": [757, 559, 362, 180], "600 K": [864, 666, 468, 275], "900 K": [905, 706, 508, 311]}, "b": {"300 K": [775, 577, 378, 176], "600 K": [816, 618, 419, 218], "900 K": [844, 645, 447, 247]}, "c": {"300 K": [753, 555, 356, 156], "600 K": [796, 598, 399, 198], "900 K": [826, 628, 429, 229]}}, "conductivity_over_relaxation_time_1e18_per_ohm_m_s": {"300 K": [0.0022, 0.022, 0.21, 1.9], "600 K": [0.0012, 0.012, 0.12, 1.1], "900 K": [0.00082, 0.0082, 0.082, 0.77]}, "conductivity_over_relaxation_time_by_axis_1e18_per_ohm_m_s": {"a": {"300 K": [0.00043, 0.0043, 0.042, 0.34], "600 K": [0.00029, 0.0029, 0.029, 0.28], "900 K": [0.00026, 0.0026, 0.025, 0.25]}, "b": {"300 K": [0.0043, 0.043, 0.43, 3.9], "600 K": [0.0025, 0.025, 0.25, 2.3], "900 K": [0.0017, 0.017, 0.17, 1.6]}, "c": {"300 K": [0.0018, 0.018, 0.18, 1.5], "600 K": [0.00087, 0.0087, 0.086, 0.77], "900 K": [0.00054, 0.0054, 0.053, 0.49]}}, "fermi_level_below_the_valence_band_top_eV": {"300 K": [-0.18, -0.12, -0.06, 0.0], "600 K": [-0.41, -0.3, -0.18, -0.05], "900 K": [-0.66, -0.48, -0.31, -0.12]}, "conductivity_mass_in_electron_masses": {"300 K": [13, 13, 13, 15], "600 K": [23, 23, 23, 25], "900 K": [34, 34, 34, 37]}, "seebeck_mass_in_electron_masses": {"300 K": [8.4, 8.4, 8.3, 7.4], "600 K": [6.0, 6.0, 6.0, 5.6], "900 K": [5.1, 5.1, 5.1, 4.9]}, "highest_power_factor_over_relaxation_time_1e10_W_per_m_K2_s": {"300 K": 5.7, "600 K": 5.3, "900 K": 4.8}, "doping_at_that_power_factor_per_cm3": {"300 K": 8e+20, "600 K": 1e+21, "900 K": 1e+21}, "seebeck_coefficient_at_that_power_factor_microvolt_per_K": {"300 K": 194, "600 K": 218, "900 K": 250}, "gap_of_these_bands_eV": 5.83}, "ground_state": {"method": "r²SCAN", "program": "dft", "energy_above_hull_meV_per_atom": 0, "magnetic_order": "none"}, "notes_on_the_results": {"notes": ["The holes are so heavy that they may hop rather than move in bands, which the calculation assumes.", "The bands have a gap of 5.83 eV, against a gap of 6.03 eV without spin–orbit coupling.", "Within 0.3 eV of their top, the valence bands have maxima at the zone-boundary point k = (0, 1, 0) (one valley, shared by 2 bands), at the zone-boundary point k = (0, 1, 0) (one valley, 0.10 eV lower), at the zone-boundary point k = (0, 1, 0) (one valley, 0.14 eV lower), at a point near k = (1, 0.57, 0.07) (2 valleys, 0.14 eV lower) and further off at other points. Here k is in the reciprocal axes of the conventional cell. Valleys with a barrier of under 15 meV between them count as one.", "The highest power factor is sought among the dopings of 10¹⁷ to 10²¹ per cm³ that give the coefficient the carriers' own sign, and leave the Fermi level within 0.5 eV of the gap. At 600 and 900 K it is still rising at one of those limits.", "The remaining notes are on the crystal's structure and ground state.", "The ground state's band edges weren't searched for again with spin–orbit coupling, so its gap with that may be too wide."]}, "run_times": {"this_property": ["r²SCAN+SOC single point with band energies, 2 runs (32 atoms, 3×3×3 k-mesh): 58 s (bands at 24 k-points) and 95 s (bands at 41 k-points) on 16 vCPUs (AMD EPYC).", "BoltzTraP2, band interpolation and Boltzmann transport (32 atoms, 50 bands, 33 irreducible k-points): 6 s on 4 vCPUs (Intel Xeon).", "BoltzTraP2, band interpolation and search for valleys (32 atoms, 50 bands, 33 irreducible k-points): 3 s on 4 vCPUs (Intel Xeon).", "Together these used 41 vCPU-minutes."]}}